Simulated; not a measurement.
{"formula": "AgBSe2", "space_group": "C2/c", "property": "infrared spectrum", "method": {"name": "r²SCAN+rVV10, from the harmonic vibrations at Γ and the Born charges, with the response to a field in r²SCAN", "program": "dft", "known_error": "In our tests of r²SCAN on 200 measured infrared and Raman lines of 41 crystals, half of the frequencies were within 1.6% and nine in ten within 7%, soft ones worst, but no intensity was compared with a measurement."}, "notes": ["By symmetry, the optical modes are 5Ag + 7Bg, seen in Raman spectra alone; and 4Au + 5Bu, seen in infrared spectra alone.", "Only a few kinds of bond are examined in naming a mode's motion, so it may also stretch others.", "The lines are at their harmonic, transverse frequencies, and a negative one is imaginary. Stability away from Γ wasn't calculated. Intensities are areas, averaged over directions and for a mole of the formula as it's written. A relative one has the largest as 100, and is null where symmetry forbids the line. Brackets give the direction of the field that is absorbed. Only the main shares of the kinetic energy are given.", "The remaining notes are on the crystal's structure and ground state.", "r²SCAN+rVV10 puts Cu's and Ag's filled d levels too high, so such a compound's gap is typically 0.6 to 1.1 eV too narrow, and can close."], "caution": "Some of these results are doubtful; see the notes after them.", "values": {"infrared_active_lines": 9, "strongest_line_cm-1": null, "as_calculated_for_the_unstable_structure": {"strongest_line_cm-1": 550, "its_intensity_km_per_mol": 683, "total_intensity_km_per_mol": 1057, "highest_polar_longitudinal_frequency_cm-1": 615, "lines": [{"frequency_cm-1": -49, "symmetry": "Bu (⊥ b)", "relative_intensity": 4, "raman_active": false, "kinetic_energy": "Ag 61%, Se 37%"}, {"frequency_cm-1": 35, "symmetry": "Au (∥ b)", "relative_intensity": 3, "raman_active": false, "kinetic_energy": "Ag 58%, Se 38%"}, {"frequency_cm-1": 37, "symmetry": "Ag", "relative_intensity": null, "raman_active": true, "kinetic_energy": "Ag 99%"}, {"frequency_cm-1": 59, "symmetry": "Bg", "relative_intensity": null, "raman_active": true, "kinetic_energy": "Ag 54%, Se 46%"}, {"frequency_cm-1": 103, "symmetry": "Bg", "relative_intensity": null, "raman_active": true, "kinetic_energy": "Ag 87%"}, {"frequency_cm-1": 132, "symmetry": "Bu (⊥ b)", "relative_intensity": 3, "raman_active": false, "kinetic_energy": "Se 72%, Ag 25%"}, {"frequency_cm-1": 146, "symmetry": "Ag", "relative_intensity": null, "raman_active": true, "kinetic_energy": "Se 98%"}, {"frequency_cm-1": 155, "symmetry": "Bg", "relative_intensity": null, "raman_active": true, "kinetic_energy": "Se 51%, Ag 49%"}, {"frequency_cm-1": 161, "symmetry": "Ag", "relative_intensity": null, "raman_active": true, "kinetic_energy": "Se 96%"}, {"frequency_cm-1": 172, "symmetry": "Au (∥ b)", "relative_intensity": 0, "raman_active": false, "kinetic_energy": "Se 96%"}, {"frequency_cm-1": 173, "symmetry": "Bu (⊥ b)", "relative_intensity": 3, "raman_active": false, "kinetic_energy": "Se 64%, Ag 36%"}, {"frequency_cm-1": 174, "symmetry": "Bg", "relative_intensity": null, "raman_active": true, "kinetic_energy": "Se 89%"}, {"frequency_cm-1": 215, "symmetry": "Au (∥ b)", "relative_intensity": 0, "raman_active": false, "kinetic_energy": "Se 100%"}, {"frequency_cm-1": 230, "symmetry": "Bg", "relative_intensity": null, "raman_active": true, "kinetic_energy": "Se 94%"}, {"frequency_cm-1": 249, "symmetry": "Ag", "relative_intensity": null, "raman_active": true, "kinetic_energy": "Se 100%"}, {"frequency_cm-1": 499, "symmetry": "Bg", "relative_intensity": null, "raman_active": true, "kinetic_energy": "B 95%", "motion": "stretches B–Se"}, {"frequency_cm-1": 543, "symmetry": "Ag", "relative_intensity": null, "raman_active": true, "kinetic_energy": "B 94%", "motion": "stretches B–Se"}, {"frequency_cm-1": 550, "symmetry": "Bu (⊥ b)", "relative_intensity": 100, "raman_active": false, "kinetic_energy": "B 93%", "motion": "stretches B–Se"}, {"frequency_cm-1": 586, "symmetry": "Bu (⊥ b)", "relative_intensity": 35, "raman_active": false, "kinetic_energy": "B 93%", "motion": "stretches B–Se"}, {"frequency_cm-1": 590, "symmetry": "Au (∥ b)", "relative_intensity": 7, "raman_active": false, "kinetic_energy": "B 92%", "motion": "stretches B–Se"}, {"frequency_cm-1": 706, "symmetry": "Bg", "relative_intensity": null, "raman_active": true, "kinetic_energy": "B 98%", "motion": "stretches B–Se"}]}}, "structure": {"cell": {"a": 8.264, "b": 8.425, "c": 5.49, "beta": 124.55}, "sites": [["Ag", "4e", 0, 0.0447, 0.25], ["B", "4e", 0, 0.492, 0.25], ["Se", "8f", 0.16, 0.3693, 0.6454]], "relaxed_in": "r²SCAN+rVV10", "starting_structure": "a calculated one from the Alexandria database"}, "ground_state": {"method": "r²SCAN+rVV10", "program": "dft", "energy_above_hull_meV_per_atom": 86, "magnetic_order": "none"}, "notes_on_the_results": {"notes": ["No line or strength counts as a value, since the structure is unstable.", "The Born charges, as means over directions and each element's atoms, are 1.33 for Ag, 1.51 for B and −1.42 for Se. A line's dipole needn't follow from the mean Born charges, since their principal values run from 0.97 to 1.75 for Ag, from 0.63 to 2.75 for B and from −1.93 to −0.81 for Se.", "An imaginary frequency means that in r²SCAN+rVV10 the crystal would distort along that vibration. Moving the atoms along the vibration at 49i cm⁻¹ would lower the space group to Cc.", "The remaining notes are on the crystal's structure and ground state.", "The crystal's relaxation moved far from the starting structure.", "Another structure of this formula, one built by analogy with a form of CuBSe₂, in space group I-42d, lies 41 meV per atom below the crystal."]}, "run_times": {"this_property": ["r²SCAN+rVV10 finite-difference Γ-point phonons with their ground state (8 atoms, 100 k-points): 41 s on 16 vCPUs (AMD EPYC).", "r²SCAN DFPT permittivity and Born charges with their ground state (8 atoms, 100 k-points, further k-points of its own for the field's response): 27 s on 16 vCPUs (AMD EPYC).", "Together these used 18 vCPU-minutes."]}}